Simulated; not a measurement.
{"formula": "SrCdSbH", "space_group": "P3m1", "property": "effective masses", "method": {"name": "r²SCAN without spin–orbit coupling or phonons, as the bare bands' conductivity masses, averaged over each edge's carriers at 300 K", "program": "The DFT code and BoltzTraP2 26.3.1", "known_error": "In our tests against HSE06 with spin–orbit coupling, r²SCAN's mean masses were 8% off for the electrons of 12 semiconductors and 13% off for the holes of nine, which were mostly too light."}, "notes": ["A carrier's mass is the harmonic mean over directions.", "The distance to the next band is the least at one k-point, among the states within 0.1 eV of the edge.", "Spin–orbit coupling on its heavy atoms can change the masses markedly.", "Spin–orbit coupling splits a degenerate valence top, and can make the holes' density-of-states mass lighter.", "Coordinates of k are in the reciprocal axes of the conventional cell.", "The remaining notes are on the crystal's structure and ground state.", "The gap in r²SCAN is typically 20 to 30% too narrow, by our tests.", "With spin–orbit coupling a gap in r²SCAN is usually too narrow, so it needn't be nearer the real one than the gap without."], "values": {"electron_mass_mₑ": 0.27, "electron_masses_by_direction_mₑ": {"in the ab plane": 0.22, "along c": 0.53}, "electron_density_of_states_mass_mₑ": 1.1, "effective_density_of_conduction_states_at_300_K_per_cm3": 2.9e+19, "conduction_bottom_at": "near k = (0.44, 0, 0.18)", "distance_to_the_next_conduction_band_eV": 0.72, "hole_mass_mₑ": 0.45, "hole_masses_by_direction_mₑ": {"in the ab plane": 0.33, "along c": 1.6}, "hole_density_of_states_mass_mₑ": 0.81, "effective_density_of_valence_states_at_300_K_per_cm3": 1.8e+19, "valence_top_at": "A", "distance_to_the_next_valence_band_eV": 0.0}, "structure": {"cell": {"a": 4.659, "c": 5.134}, "sites": [["Sr", "1a", 0, 0, 0], ["Cd", "1b", "1/3", "2/3", 0.429], ["Sb", "1c", "2/3", "1/3", 0.5834], ["H", "1b", "1/3", "2/3", 0.0621]], "relaxed_in": "r²SCAN", "starting_structure": "a calculated one, made by putting other elements into a structure from the Materials Project or the Crystallography Open Database and relaxing it with the learned potential PET-OMat"}, "ground_state": {"method": "r²SCAN", "program": "dft", "energy_above_hull_meV_per_atom": 13, "magnetic_order": "none"}, "notes_on_the_results": {"notes": ["Two bands meet at the valence top, to within 5 meV.", "The remaining notes are on the crystal's structure and ground state.", "The crystal lies 13 meV per atom above another structure of this formula, one from Alexandria in space group R-3m."]}, "run_times": {"this_property": ["r²SCAN single point with band energies, 6 runs (4 atoms, 5×5×5 k-mesh): from 6 s (bands at 1 k-point) to 16 s (bands at 320 k-points) on 4 vCPUs (Intel Xeon), summing to 70 s.", "BoltzTraP2, band interpolation and Boltzmann transport (4 atoms, 4 bands, 543 irreducible k-points): 13 s on 4 vCPUs (AMD EPYC).", "Together these used 5.5 vCPU-minutes."]}}